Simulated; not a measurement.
{"formula": "Yb2Ge", "space_group": "Pnma", "property": "relaxed structure and formation energy", "method": {"name": "r²SCAN", "program": "dft", "known_error": "On alloys and other crystals with few anions or none in our tests, it missed measured formation enthalpies by 0.05 eV per atom and volumes by 1.5% on average. Its competing phases and elements may have used any of our builds. Put on one zero, their energies agreed within 0.13 meV per atom in nine of ten, but about one magnetic run in fifty ended in another state."}, "notes": ["A learned potential took the relaxation's first steps, and DFT finished it. No distortion of lower symmetry was looked for, except any that an order of spins or orbitals brings, so the crystal may be unstable against one.", "The hull is built from a list of measured and predicted phases of these elements, in the same method. Most of those were relaxed by a learned potential and then loosely by DFT, which in a few left the potential's cell as it was.", "The states at the Fermi level are averaged over about 0.1 eV.", "A label such as Yb1 counts that element's sites, in the structure's order.", "The formation energy is relative to fcc Yb and diamond Ge.", "r²SCAN binds trivalent Yb too weakly, by about 0.6 eV for each Yb atom beyond its usual error, and divalent YbCl₂ by 0.4, in our tests against measurement. It also puts Yb's filled 4f levels too high, which narrows the gap of a compound of divalent Yb or closes it."], "caution": "Some of these results are doubtful; see the notes after them.", "values": {"formation_energy_eV_per_atom": -0.725, "energy_above_hull_meV_per_atom": 0, "cohesive_energy_eV_per_atom": 3.37, "band_gap_eV": 0.0, "states_at_fermi_level_per_eV_per_atom": 0.42, "unenhanced_sommerfeld_coefficient_mJ_per_K2_per_mol_of_atoms": 1.0, "density_g_per_cm3": 9.01, "volume_Å3_per_atom": 25.73, "magnetic_order": "none", "formation_energy_with_spin_orbit_eV_per_atom": -0.721, "band_gap_with_spin_orbit_eV": 0.0, "states_at_fermi_level_with_spin_orbit_per_eV_per_atom": null, "dimensions_of_bonding": 3, "is_polar": false, "nearest_neighbours_Å": {"Yb–Ge": 2.93}, "neighbours": {"Yb1": "5 Ge (1 at 3.07, 2 at 3.14 and 2 at 3.44 Å) and 8 Yb at 3.46 to 3.86 Å", "Yb2": "4 Ge (1 at 2.93, 2 at 2.95 and 1 at 3.00 Å) and 8 Yb at 3.46 to 3.63 Å", "Ge": "9 Yb at 2.93 to 3.44 Å"}, "lowest_mixture_of_other_formulas": [{"formula": "Yb5Ge3", "space_group": "I4/mcm", "share_of_atoms": 0.889, "formation_energy_eV_per_atom": -0.786, "structure_is_by_analogy": true}, {"formula": "Yb", "space_group": "Im-3m", "share_of_atoms": 0.111, "formation_energy_eV_per_atom": -0.024, "lies_below_the_elements_reference": true, "structure_is_from": "the Materials Project"}], "energy_above_that_mixture_meV_per_atom": -24}, "measured": ["Measured at an unlisted temperature: a = 7.567 Å, b = 4.822 Å and c = 9.022 Å (Journal of Alloys and Compounds 348, 173, 2003; COD 1531858). The relaxed volume is 6.2% smaller. In the measured cell, the relaxed fractional coordinates put every atom within 0.06 Å of its measured place.", "Measured: volume 27.43 Å³/atom (diffraction)."], "structure": {"cell": {"a": 7.314, "b": 4.703, "c": 8.976}, "sites": [["Yb", "4c", 0.0246, 0.25, 0.1816], ["Yb", "4c", 0.1543, 0.25, 0.5725], ["Ge", "4c", 0.2463, 0.25, 0.8907]], "relaxed_in": "r²SCAN", "before_relaxation": {"source": "a measured one from the Crystallography Open Database", "space_group": "Pnma", "cell": {"a": 7.567, "b": 4.822, "c": 9.022}, "sites": [["Yb", "4c", 0.0209, 0.25, 0.1809], ["Yb", "4c", 0.1551, 0.25, 0.5741], ["Ge", "4c", 0.2527, 0.25, 0.894]]}}, "notes_on_the_results": {"notes": ["The values with spin–orbit coupling rest on a further run, with no atom moved. All the others leave it out. The states vary steeply with energy near the Fermi level, so their average can be far from the density at that level itself.", "Its volume ends 6% smaller than in the measured structure from which it began, which is beyond the usual error.", "The Yb₅Ge₃ in the mixture lies 18 meV per atom below a measured form, which is in space group P6_3/mcm (COD 1533952).", "Learned potentials relaxed some other structures of this formula and put them higher, and DFT didn't calculate them, so one may still be lower. The nearest are in space groups P6_3/mmc and Fm-3m, and are estimated to lie about 25 and 60 meV per atom higher.", "The relaxed crystal is itself among the listed phases, one from the Materials Project, and the Materials Project or the COD lists a sample in its space group.", "No lower state came from starting with parallel spins."]}, "run_times": {"relaxation_and_ground_state": ["r²SCAN single point, 4 runs (12 atoms): from 19 s (108 k-points, light settings) to 40 s (108 k-points, spin-polarised, light settings) on 4 vCPUs (AMD EPYC), summing to 2.1 min.", "r²SCAN single point (12 atoms, 280 k-points): 13 s on 16 vCPUs (AMD EPYC).", "r²SCAN relaxation, 2 runs (12 atoms): 11 s (108 k-points, 6 steps) and 11 s (144 k-points, 2 steps) on 16 vCPUs (AMD EPYC).", "r²SCAN single point with band energies (12 atoms, 144 k-points, bands at 162 k-points): 23 s on 16 vCPUs (AMD EPYC).", "r²SCAN single point with density of states (12 atoms, 72 k-points, 576-point k-mesh for the density of states): 28 s on 16 vCPUs (AMD EPYC).", "r²SCAN+SOC single point with density of states (12 atoms, 72 k-points, 576-point k-mesh for the density of states): 63 s on 16 vCPUs (AMD EPYC).", "Together these used 48 vCPU-minutes."]}}